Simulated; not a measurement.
{"formula": "La2CuO4", "space_group": "Cmce", "property": "electric field gradients and quadrupole couplings", "method": {"name": "r²SCAN", "program": "dft", "known_error": "In our tests on 74 crystals, none a known magnet or with a U, 83 quadrupole couplings lay typically 10% from the measured ones, but small ones can be far off, and in four salts with nearly degenerate d orbitals Fe's Mössbauer splittings were mostly 1.6 to 3 times too large."}, "notes": ["The gradients are for atoms at rest. Vzz is the tensor's principal value of largest size. A coupling is the size of eQVzz/h, for the isotope's tabulated quadrupole moment Q (Stone, IAEA, INDC(NDS)-0833, 2021). A site's number counts its element's sites in the structure's order.", "The gradients are those of the magnetic state, whose order, uneven filling of the orbitals or slight distortion can give a site a gradient or an asymmetry that the structure's symmetry forbids. Where it makes a site's atoms differ, the largest is given. An NQR line leaves out the hyperfine field of that order, which would split it.", "The remaining notes are on the crystal's structure and ground state.", "A real form can lie above another if it is made at high pressure or temperature. DFT can also misrank two forms, as r²SCAN puts rutile above anatase, and hcp Co above bcc.", "r²SCAN can choose the wrong magnetic order, or give one to a crystal that really has none."], "caution": "The crystal's structure or ground state is in some doubt; see the notes after the results.", "values": {"sites": {"La": {"Vzz_1e21_V_per_m2": -18.5, "asymmetry": 0.01, "isotope": "139La", "quadrupole_coupling_size_MHz": 92.4, "highest_NQR_line_MHz": 19.8}, "Cu": {"Vzz_1e21_V_per_m2": -9.45, "asymmetry": 0.09, "Vzz_axis": "at 89° to its shortest bond (to O)", "isotope": "63Cu", "quadrupole_coupling_size_MHz": 50.3, "highest_NQR_line_MHz": 25.2}, "O1": {"Vzz_1e21_V_per_m2": 8.12, "asymmetry": 0.42, "isotope": "17O", "quadrupole_coupling_size_MHz": 5.03, "highest_NQR_line_MHz": 1.46}, "O2": {"Vzz_1e21_V_per_m2": -1.98, "asymmetry": 0.5, "isotope": "17O", "quadrupole_coupling_size_MHz": 1.22, "highest_NQR_line_MHz": 0.352}}}, "structure": {"cell": {"a": 5.313, "b": 13.168, "c": 5.447}, "sites": [["La", "8f", 0, 0.1389, 0.4888], ["Cu", "4a", 0, 0, 0], ["O", "8e", 0.25, 0.4911, 0.25], ["O", "8f", 0, 0.1858, 0.0508]], "relaxed_in": "r²SCAN", "starting_structure": "a measured one from the Crystallography Open Database"}, "ground_state": {"method": "r²SCAN", "program": "dft", "energy_above_hull_meV_per_atom": 25, "magnetic_order": "antiferromagnetic"}, "notes_on_the_results": {"notes": ["By Löwdin's projections, Cu's d orbitals hold 9.33 electrons, and dxy + dx²−y² − (dxz + dyz)/2 − dz² is −0.52, with z along the axis of Vzz. These counts move charge from anions to cations, so they compare only between sites with like neighbours, and to about 0.03 electron. A positive imbalance makes Vzz more positive, but uneven p orbitals, which aren't counted, often outweigh it.", "The remaining notes are on the crystal's structure and ground state.", "The crystal lies 25 meV per atom above another structure of this formula, one from the Materials Project in space group I4/mmm.", "Without a U, the gap in r²SCAN of a compound with moments on an open d shell can be several times too narrow."]}, "run_times": {"this_property": ["r²SCAN single point with electric field gradients (14 atoms, 200 k-points, spin-polarised): 14 s on 16 vCPUs (AMD EPYC).", "r²SCAN single point (14 atoms, 200 k-points, spin-polarised): 18 s on 16 vCPUs (AMD EPYC).", "Together these used 8.5 vCPU-minutes."]}}